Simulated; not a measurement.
{"formula": "CaAl2O4", "space_group": "Pnma", "property": "shifts of the vibrations at Γ with pressure", "method": {"name": "harmonic modes at Γ, from force constants by perturbation theory in r²SCAN, in cells with 2% less and more volume, with the shape and atoms relaxed", "program": "The DFT code, with our own scripts for the modes and their slopes", "known_error": "In our tests on 14 insulators without moments, half of 62 measured slopes, all under 10 cm⁻¹ per GPa, were met within 0.4, and nine in ten within 1.1."}, "notes": ["A Grüneisen parameter is −d ln ν/d ln V, and a slope is that times the frequency over the bulk modulus, both at zero pressure and 0 K.", "In our tests, two codes' Grüneisen parameters differed by up to 0.15 for lines above 170 cm⁻¹, and mostly by up to 0.4 for those from 90 to 150, and none under 90 was compared. For a line near 90 cm⁻¹ that pressure softens fast, they were −5.9 and −4.4.", "Polar modes are taken at their transverse frequencies.", "The remaining notes are on the crystal's structure and ground state.", "The measured crystal that matches it was made under high pressure, and may be only metastable at normal pressure.", "A real form can lie above another if it is made at high pressure or temperature. DFT can also misrank two forms, as r²SCAN puts rutile above anatase, and hcp Co above bcc.", "The gap in r²SCAN is typically 20 to 30% too narrow, by our tests."], "caution": "The crystal's structure or ground state is in some doubt; see the notes after the results.", "structure": {"cell": {"a": 8.907, "b": 2.867, "c": 10.314}, "sites": [["Ca", "4c", 0.2421, 0.25, 0.1559], ["Al", "4c", 0.0617, 0.25, 0.3891], ["Al", "4c", 0.0814, 0.25, 0.8973], ["O", "4c", 0.0774, 0.25, 0.5719], ["O", "4c", 0.2968, 0.25, 0.8466], ["O", "4c", 0.3857, 0.25, 0.5196], ["O", "4c", 0.4738, 0.25, 0.2845]], "relaxed_in": "r²SCAN", "starting_structure": "a measured one from the Crystallography Open Database"}, "values": {"highest_mode_slope_cm-1_per_GPa": 3.4, "highest_mode_gruneisen_parameter": 0.88, "least_gruneisen_parameter_of_modes_from_50_cm-1": 0.86, "modes": [{"frequency_cm-1": 147, "symmetry": "Au", "allowed_in": "neither Raman nor infrared", "gruneisen_parameter": 2.0, "slope_cm-1_per_GPa": 1.4, "kinetic_energy_and_motion": "Ca 48%, Al 29%, O 24%"}, {"frequency_cm-1": 155, "symmetry": "B1u", "allowed_in": "infrared", "gruneisen_parameter": 2.3, "slope_cm-1_per_GPa": 1.8, "kinetic_energy_and_motion": "Ca 38%, Al 34%, O 29%"}, {"frequency_cm-1": 173, "symmetry": "B3u", "allowed_in": "infrared", "gruneisen_parameter": 1.21, "slope_cm-1_per_GPa": 1.0, "kinetic_energy_and_motion": "Ca 42%, Al 29%, O 28%"}, {"frequency_cm-1": 178, "symmetry": "Au", "allowed_in": "neither Raman nor infrared", "gruneisen_parameter": 1.75, "slope_cm-1_per_GPa": 1.5, "kinetic_energy_and_motion": "Al 54%, O 37%"}, {"frequency_cm-1": 181, "symmetry": "B1g", "allowed_in": "Raman", "gruneisen_parameter": 2.02, "slope_cm-1_per_GPa": 1.8, "kinetic_energy_and_motion": "Ca 81%"}, {"frequency_cm-1": 186, "symmetry": "Ag", "allowed_in": "Raman", "gruneisen_parameter": 0.99, "slope_cm-1_per_GPa": 0.9, "kinetic_energy_and_motion": "Ca 41%, Al 32%, O 26%"}, {"frequency_cm-1": 187, "symmetry": "B3g", "allowed_in": "Raman", "gruneisen_parameter": 1.91, "slope_cm-1_per_GPa": 1.8, "kinetic_energy_and_motion": "Ca 93%"}, {"frequency_cm-1": 210, "symmetry": "B2u", "allowed_in": "infrared", "gruneisen_parameter": 2.27, "slope_cm-1_per_GPa": 2.3, "kinetic_energy_and_motion": "Ca 47%, Al 41%"}, {"frequency_cm-1": 211, "symmetry": "B3u", "allowed_in": "infrared", "gruneisen_parameter": 1.76, "slope_cm-1_per_GPa": 1.8, "kinetic_energy_and_motion": "O 43%, Al 43%"}, {"frequency_cm-1": 222, "symmetry": "Ag", "allowed_in": "Raman", "gruneisen_parameter": 1.47, "slope_cm-1_per_GPa": 1.6, "kinetic_energy_and_motion": "Ca 73%, Al 15%"}, {"frequency_cm-1": 222, "symmetry": "Au", "allowed_in": "neither Raman nor infrared", "gruneisen_parameter": 1.68, "slope_cm-1_per_GPa": 1.8, "kinetic_energy_and_motion": "Al 43%, Ca 37%, O 20%"}, {"frequency_cm-1": 228, "symmetry": "B1g", "allowed_in": "Raman", "gruneisen_parameter": 1.48, "slope_cm-1_per_GPa": 1.6, "kinetic_energy_and_motion": "Al 56%, O 30%"}, {"frequency_cm-1": 238, "symmetry": "B2u", "allowed_in": "infrared", "gruneisen_parameter": 1.61, "slope_cm-1_per_GPa": 1.9, "kinetic_energy_and_motion": "Al 52%, O 25%, Ca 23%"}, {"frequency_cm-1": 240, "symmetry": "B2g", "allowed_in": "Raman", "gruneisen_parameter": 1.78, "slope_cm-1_per_GPa": 2.1, "kinetic_energy_and_motion": "Ca 39%, Al 31%, O 30%"}, {"frequency_cm-1": 253, "symmetry": "B1u", "allowed_in": "infrared", "gruneisen_parameter": 2.04, "slope_cm-1_per_GPa": 2.5, "kinetic_energy_and_motion": "Al 55%, O 34%"}, {"frequency_cm-1": 257, "symmetry": "B2g", "allowed_in": "Raman", "gruneisen_parameter": 1.41, "slope_cm-1_per_GPa": 1.8, "kinetic_energy_and_motion": "Ca 61%, O 27%"}, {"frequency_cm-1": 259, "symmetry": "B3g", "allowed_in": "Raman", "gruneisen_parameter": 1.23, "slope_cm-1_per_GPa": 1.6, "kinetic_energy_and_motion": "Al 79%, O 21%"}, {"frequency_cm-1": 268, "symmetry": "B2g", "allowed_in": "Raman", "gruneisen_parameter": 1.9, "slope_cm-1_per_GPa": 2.5, "kinetic_energy_and_motion": "Ca 42%, O 31%, Al 28%"}, {"frequency_cm-1": 276, "symmetry": "B3u", "allowed_in": "infrared", "gruneisen_parameter": 2.09, "slope_cm-1_per_GPa": 2.8, "kinetic_energy_and_motion": "O 43%, Al 35%, Ca 22%"}, {"frequency_cm-1": 277, "symmetry": "B3g", "allowed_in": "Raman", "gruneisen_parameter": 1.35, "slope_cm-1_per_GPa": 1.8, "kinetic_energy_and_motion": "Al 67%, O 30%"}, {"frequency_cm-1": 298, "symmetry": "Ag", "allowed_in": "Raman", "gruneisen_parameter": 1.74, "slope_cm-1_per_GPa": 2.5, "kinetic_energy_and_motion": "Ca 49%, O 26%, Al 25%"}, {"frequency_cm-1": 300, "symmetry": "B1u", "allowed_in": "infrared", "gruneisen_parameter": 1.8, "slope_cm-1_per_GPa": 2.6, "kinetic_energy_and_motion": "Ca 49%, O 37%"}, {"frequency_cm-1": 302, "symmetry": "B1g", "allowed_in": "Raman", "gruneisen_parameter": 1.22, "slope_cm-1_per_GPa": 1.8, "kinetic_energy_and_motion": "Al 88%"}, {"frequency_cm-1": 327, "symmetry": "B1u", "allowed_in": "infrared", "gruneisen_parameter": 1.98, "slope_cm-1_per_GPa": 3.2, "kinetic_energy_and_motion": "O 47%, Al 36%, Ca 18%"}, {"frequency_cm-1": 342, "symmetry": "B3u", "allowed_in": "infrared", "gruneisen_parameter": 2.46, "slope_cm-1_per_GPa": 4.1, "kinetic_energy_and_motion": "Ca 52%, O 38%"}, {"frequency_cm-1": 346, "symmetry": "Ag", "allowed_in": "Raman", "gruneisen_parameter": 2.0, "slope_cm-1_per_GPa": 3.4, "kinetic_energy_and_motion": "O 74%, Al 17%"}, {"frequency_cm-1": 367, "symmetry": "B2g", "allowed_in": "Raman", "gruneisen_parameter": 1.5, "slope_cm-1_per_GPa": 2.7, "kinetic_energy_and_motion": "O 37%, Al 35%, Ca 27%"}, {"frequency_cm-1": 368, "symmetry": "B1u", "allowed_in": "infrared", "gruneisen_parameter": 1.73, "slope_cm-1_per_GPa": 3.1, "kinetic_energy_and_motion": "O 71%, Ca 17%"}, {"frequency_cm-1": 382, "symmetry": "Ag", "allowed_in": "Raman", "gruneisen_parameter": 1.68, "slope_cm-1_per_GPa": 3.1, "kinetic_energy_and_motion": "O 54%, Al 41%"}, {"frequency_cm-1": 384, "symmetry": "B2g", "allowed_in": "Raman", "gruneisen_parameter": 1.47, "slope_cm-1_per_GPa": 2.8, "kinetic_energy_and_motion": "O 55%, Al 44%"}, {"frequency_cm-1": 387, "symmetry": "B3u", "allowed_in": "infrared", "gruneisen_parameter": 2.06, "slope_cm-1_per_GPa": 3.9, "kinetic_energy_and_motion": "O 55%, Al 25%, Ca 20%"}, {"frequency_cm-1": 393, "symmetry": "B1u", "allowed_in": "infrared", "gruneisen_parameter": 1.92, "slope_cm-1_per_GPa": 3.7, "kinetic_energy_and_motion": "O 54%, Ca 30%, Al 16%"}, {"frequency_cm-1": 393, "symmetry": "B2u", "allowed_in": "infrared", "gruneisen_parameter": 1.78, "slope_cm-1_per_GPa": 3.4, "kinetic_energy_and_motion": "O 94%"}, {"frequency_cm-1": 396, "symmetry": "Au", "allowed_in": "neither Raman nor infrared", "gruneisen_parameter": 1.87, "slope_cm-1_per_GPa": 3.6, "kinetic_energy_and_motion": "O 91%"}, {"frequency_cm-1": 399, "symmetry": "B1g", "allowed_in": "Raman", "gruneisen_parameter": 1.98, "slope_cm-1_per_GPa": 3.9, "kinetic_energy_and_motion": "O 84%, Al 16%; stretches Al–O"}, {"frequency_cm-1": 401, "symmetry": "B3g", "allowed_in": "Raman", "gruneisen_parameter": 2.04, "slope_cm-1_per_GPa": 4.0, "kinetic_energy_and_motion": "O 79%, Al 20%; stretches Al–O"}, {"frequency_cm-1": 403, "symmetry": "B3u", "allowed_in": "infrared", "gruneisen_parameter": 1.82, "slope_cm-1_per_GPa": 3.6, "kinetic_energy_and_motion": "O 71%, Al 19%"}, {"frequency_cm-1": 420, "symmetry": "B2u", "allowed_in": "infrared", "gruneisen_parameter": 1.78, "slope_cm-1_per_GPa": 3.7, "kinetic_energy_and_motion": "O 80%, Al 20%; stretches Al–O"}, {"frequency_cm-1": 422, "symmetry": "Ag", "allowed_in": "Raman", "gruneisen_parameter": 1.73, "slope_cm-1_per_GPa": 3.6, "kinetic_energy_and_motion": "Al 76%, O 23%; stretches Al–O"}, {"frequency_cm-1": 426, "symmetry": "B2g", "allowed_in": "Raman", "gruneisen_parameter": 1.48, "slope_cm-1_per_GPa": 3.1, "kinetic_energy_and_motion": "Al 48%, O 43%"}, {"frequency_cm-1": 428, "symmetry": "Au", "allowed_in": "neither Raman nor infrared", "gruneisen_parameter": 1.77, "slope_cm-1_per_GPa": 3.7, "kinetic_energy_and_motion": "O 74%, Al 23%; stretches Al–O"}, {"frequency_cm-1": 439, "symmetry": "Au", "allowed_in": "neither Raman nor infrared", "gruneisen_parameter": 1.9, "slope_cm-1_per_GPa": 4.1, "kinetic_energy_and_motion": "O 86%; stretches Al–O"}, {"frequency_cm-1": 441, "symmetry": "B2g", "allowed_in": "Raman", "gruneisen_parameter": 1.64, "slope_cm-1_per_GPa": 3.5, "kinetic_energy_and_motion": "O 85%"}, {"frequency_cm-1": 442, "symmetry": "B1u", "allowed_in": "infrared", "gruneisen_parameter": 2.22, "slope_cm-1_per_GPa": 4.8, "kinetic_energy_and_motion": "O 53%, Al 43%; stretches Al–O"}, {"frequency_cm-1": 443, "symmetry": "B3u", "allowed_in": "infrared", "gruneisen_parameter": 1.46, "slope_cm-1_per_GPa": 3.2, "kinetic_energy_and_motion": "O 77%, Al 21%"}, {"frequency_cm-1": 446, "symmetry": "B3g", "allowed_in": "Raman", "gruneisen_parameter": 1.33, "slope_cm-1_per_GPa": 2.9, "kinetic_energy_and_motion": "O 82%, Al 18%; stretches Al–O"}, {"frequency_cm-1": 446, "symmetry": "B2u", "allowed_in": "infrared", "gruneisen_parameter": 1.91, "slope_cm-1_per_GPa": 4.2, "kinetic_energy_and_motion": "O 77%, Al 19%; stretches Al–O"}, {"frequency_cm-1": 448, "symmetry": "Ag", "allowed_in": "Raman", "gruneisen_parameter": 1.64, "slope_cm-1_per_GPa": 3.6, "kinetic_energy_and_motion": "O 81%; stretches Al–O"}, {"frequency_cm-1": 453, "symmetry": "B1g", "allowed_in": "Raman", "gruneisen_parameter": 1.36, "slope_cm-1_per_GPa": 3.0, "kinetic_energy_and_motion": "O 80%, Al 18%; stretches Al–O"}, {"frequency_cm-1": 459, "symmetry": "Ag", "allowed_in": "Raman", "gruneisen_parameter": 1.99, "slope_cm-1_per_GPa": 4.5, "kinetic_energy_and_motion": "O 88%; stretches Al–O"}, {"frequency_cm-1": 465, "symmetry": "B3u", "allowed_in": "infrared", "gruneisen_parameter": 1.54, "slope_cm-1_per_GPa": 3.5, "kinetic_energy_and_motion": "O 51%, Al 45%; stretches Al–O"}, {"frequency_cm-1": 481, "symmetry": "B2g", "allowed_in": "Raman", "gruneisen_parameter": 1.5, "slope_cm-1_per_GPa": 3.5, "kinetic_energy_and_motion": "O 73%, Al 26%; stretches Al–O"}, {"frequency_cm-1": 490, "symmetry": "Au", "allowed_in": "neither Raman nor infrared", "gruneisen_parameter": 1.66, "slope_cm-1_per_GPa": 4.0, "kinetic_energy_and_motion": "O 69%, Al 31%; stretches Al–O"}, {"frequency_cm-1": 492, "symmetry": "B2u", "allowed_in": "infrared", "gruneisen_parameter": 1.66, "slope_cm-1_per_GPa": 4.0, "kinetic_energy_and_motion": "O 72%, Al 28%; stretches Al–O"}, {"frequency_cm-1": 495, "symmetry": "Ag", "allowed_in": "Raman", "gruneisen_parameter": 1.2, "slope_cm-1_per_GPa": 2.9, "kinetic_energy_and_motion": "O 52%, Al 44%; stretches Al–O"}, {"frequency_cm-1": 500, "symmetry": "B1u", "allowed_in": "infrared", "gruneisen_parameter": 0.97, "slope_cm-1_per_GPa": 2.4, "kinetic_energy_and_motion": "O 63%, Al 35%"}, {"frequency_cm-1": 510, "symmetry": "B1u", "allowed_in": "infrared", "gruneisen_parameter": 1.94, "slope_cm-1_per_GPa": 4.8, "kinetic_energy_and_motion": "O 81%, Al 19%; stretches Al–O"}, {"frequency_cm-1": 514, "symmetry": "B1g", "allowed_in": "Raman", "gruneisen_parameter": 1.41, "slope_cm-1_per_GPa": 3.5, "kinetic_energy_and_motion": "O 95%; stretches Al–O"}, {"frequency_cm-1": 514, "symmetry": "B3u", "allowed_in": "infrared", "gruneisen_parameter": 1.69, "slope_cm-1_per_GPa": 4.2, "kinetic_energy_and_motion": "O 50%, Al 48%; stretches Al–O"}, {"frequency_cm-1": 523, "symmetry": "B3g", "allowed_in": "Raman", "gruneisen_parameter": 1.39, "slope_cm-1_per_GPa": 3.5, "kinetic_energy_and_motion": "O 95%; stretches Al–O"}, {"frequency_cm-1": 538, "symmetry": "B3g", "allowed_in": "Raman", "gruneisen_parameter": 1.52, "slope_cm-1_per_GPa": 4.0, "kinetic_energy_and_motion": "O 88%; stretches Al–O"}, {"frequency_cm-1": 541, "symmetry": "B2g", "allowed_in": "Raman", "gruneisen_parameter": 1.25, "slope_cm-1_per_GPa": 3.3, "kinetic_energy_and_motion": "Al 74%, O 25%; stretches Al–O"}, {"frequency_cm-1": 544, "symmetry": "B1g", "allowed_in": "Raman", "gruneisen_parameter": 1.5, "slope_cm-1_per_GPa": 4.0, "kinetic_energy_and_motion": "O 89%; stretches Al–O"}, {"frequency_cm-1": 563, "symmetry": "B1u", "allowed_in": "infrared", "gruneisen_parameter": 1.01, "slope_cm-1_per_GPa": 2.8, "kinetic_energy_and_motion": "O 77%, Al 22%; stretches Al–O"}, {"frequency_cm-1": 564, "symmetry": "B3u", "allowed_in": "infrared", "gruneisen_parameter": 1.06, "slope_cm-1_per_GPa": 2.9, "kinetic_energy_and_motion": "O 90%"}, {"frequency_cm-1": 567, "symmetry": "Ag", "allowed_in": "Raman", "gruneisen_parameter": 0.96, "slope_cm-1_per_GPa": 2.7, "kinetic_energy_and_motion": "O 72%, Al 27%"}, {"frequency_cm-1": 612, "symmetry": "Ag", "allowed_in": "Raman", "gruneisen_parameter": 1.04, "slope_cm-1_per_GPa": 3.1, "kinetic_energy_and_motion": "Al 67%, O 28%; stretches Al–O"}, {"frequency_cm-1": 618, "symmetry": "B2g", "allowed_in": "Raman", "gruneisen_parameter": 0.97, "slope_cm-1_per_GPa": 2.9, "kinetic_energy_and_motion": "O 88%"}, {"frequency_cm-1": 629, "symmetry": "B2g", "allowed_in": "Raman", "gruneisen_parameter": 0.9, "slope_cm-1_per_GPa": 2.8, "kinetic_energy_and_motion": "O 71%, Al 26%"}, {"frequency_cm-1": 642, "symmetry": "Ag", "allowed_in": "Raman", "gruneisen_parameter": 1.02, "slope_cm-1_per_GPa": 3.2, "kinetic_energy_and_motion": "O 88%; stretches Al–O"}, {"frequency_cm-1": 681, "symmetry": "B1u", "allowed_in": "infrared", "gruneisen_parameter": 1.07, "slope_cm-1_per_GPa": 3.6, "kinetic_energy_and_motion": "O 97%; stretches Al–O"}, {"frequency_cm-1": 682, "symmetry": "B3u", "allowed_in": "infrared", "gruneisen_parameter": 0.98, "slope_cm-1_per_GPa": 3.3, "kinetic_energy_and_motion": "O 79%, Al 20%; stretches Al–O"}, {"frequency_cm-1": 698, "symmetry": "B3u", "allowed_in": "infrared", "gruneisen_parameter": 0.98, "slope_cm-1_per_GPa": 3.3, "kinetic_energy_and_motion": "O 78%, Al 19%; stretches Al–O"}, {"frequency_cm-1": 701, "symmetry": "Ag", "allowed_in": "Raman", "gruneisen_parameter": 0.99, "slope_cm-1_per_GPa": 3.4, "kinetic_energy_and_motion": "O 95%"}, {"frequency_cm-1": 707, "symmetry": "B2g", "allowed_in": "Raman", "gruneisen_parameter": 1.07, "slope_cm-1_per_GPa": 3.7, "kinetic_energy_and_motion": "O 76%, Al 21%; stretches Al–O"}, {"frequency_cm-1": 710, "symmetry": "B2g", "allowed_in": "Raman", "gruneisen_parameter": 1.1, "slope_cm-1_per_GPa": 3.8, "kinetic_energy_and_motion": "O 91%"}, {"frequency_cm-1": 718, "symmetry": "B1u", "allowed_in": "infrared", "gruneisen_parameter": 0.91, "slope_cm-1_per_GPa": 3.2, "kinetic_energy_and_motion": "O 61%, Al 35%; stretches Al–O"}, {"frequency_cm-1": 732, "symmetry": "Ag", "allowed_in": "Raman", "gruneisen_parameter": 1.1, "slope_cm-1_per_GPa": 3.9, "kinetic_energy_and_motion": "O 82%, Al 16%; stretches Al–O"}, {"frequency_cm-1": 752, "symmetry": "B2g", "allowed_in": "Raman", "gruneisen_parameter": 1.04, "slope_cm-1_per_GPa": 3.8, "kinetic_energy_and_motion": "O 68%, Al 29%; stretches Al–O"}, {"frequency_cm-1": 768, "symmetry": "B1u", "allowed_in": "infrared", "gruneisen_parameter": 0.86, "slope_cm-1_per_GPa": 3.2, "kinetic_energy_and_motion": "O 57%, Al 43%; stretches Al–O"}, {"frequency_cm-1": 794, "symmetry": "B3u", "allowed_in": "infrared", "gruneisen_parameter": 0.88, "slope_cm-1_per_GPa": 3.4, "kinetic_energy_and_motion": "O 57%, Al 42%; stretches Al–O"}], "bulk_modulus_GPa": 204, "percent_change_of_axes_for_1_percent_of_volume": {"a": 0.38, "b": 0.31, "c": 0.31}}, "ground_state": {"method": "r²SCAN", "program": "dft", "energy_above_hull_meV_per_atom": 32, "magnetic_order": "none"}, "notes_on_the_results": {"notes": ["A separate calculation of its harmonic spectrum, by frozen waves, found no imaginary mode at its own wavevectors.", "The remaining notes are on the crystal's structure and ground state.", "The crystal lies 32 meV per atom above another structure of this formula, one from the Materials Project in space group P2_1/m."]}, "run_times": {"this_property": ["r²SCAN relaxation in a fixed cell, 6 runs (28 atoms, 162 k-points): from 18 s (4 steps) to 24 s (5 steps) on 16 vCPUs (AMD EPYC), summing to 2.0 min.", "r²SCAN DFPT Γ-point phonons with their ground state, 3 runs (28 atoms, 40 k-points): 36 to 42 s each on 16 vCPUs (AMD EPYC), summing to 1.9 min.", "Together these used 64 vCPU-minutes."]}}